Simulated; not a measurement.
{"formula": "AgZn4Ga5", "space_group": "C2/m", "property": "plasma frequency and Fermi velocity", "method": {"name": "r²SCAN", "program": "The DFT code and BoltzTraP2 26.3.1", "known_error": "In our tests on 28 metals, its plasma frequencies missed the measured ones by 13% in the median and were mostly too high, most of all in the magnets Fe and FeSn, at 1.7 and 2.6 times the measured."}, "notes": ["The sums over the Fermi surface are at 300 K, without spin–orbit coupling. The plasma frequency is Drude's, unscreened. All electrons are taken to have one mean free path λ, which isn't calculated. Correlations that make electrons heavier are left out."], "caution": "Some of these results are doubtful; see the notes after them.", "structure": {"cell": {"a": 13.946, "b": 2.908, "c": 8.253, "beta": 92.17}, "sites": [["Ag", "2a", 0, 0, 0], ["Zn", "4i", 0.1915, 0, 0.0848], ["Zn", "4i", 0.4227, 0, 0.7303], ["Ga", "2c", 0, 0, 0.5], ["Ga", "4i", 0.2411, 0, 0.6356], ["Ga", "4i", 0.386, 0, 0.2044]], "relaxed_in": "r²SCAN", "starting_structure": "a calculated one from the Alexandria database"}, "values": {"plasma_frequency_eV": 7.34, "rms_fermi_velocity_1e5_m_per_s": 10.8, "resistivity_times_mean_free_path_1e-16_ohm_m2": 10.7, "lowest_plasma_frequency_eV": 6.26, "highest_plasma_frequency_eV": 8.93, "resistivity_times_mean_free_path_along_best_axis_1e-16_ohm_m2": 7.8, "resistivity_times_mean_free_path_along_worst_axis_1e-16_ohm_m2": 13.9}, "ground_state": {"method": "r²SCAN", "program": "dft", "energy_above_hull_meV_per_atom": 93, "magnetic_order": "none"}, "notes_on_the_results": {"notes": ["The plasma frequency is 8.93 eV along b, 6.54 at 3° from c and 6.26 at 3° from the normal to the bc plane, with a root mean square of 7.34. On their own k-mesh, these sums have 0.29 states per eV and atom at the Fermi level.", "The resistivity times λ is 7.80 × 10⁻¹⁶ Ω m² along b, 12.3 at 2° from c and 13.9 at 2° from the normal to the bc plane, with a harmonic mean of 10.7.", "These figures aren't quite converged: between the two densest k-meshes that were used, the lowest, the middle and the highest plasma frequency differ by 0.04, 0.18 and 0.51 eV, and their root mean square by 4%.", "A check of the slopes at some points suggests that the interpolation makes the plasma frequency about 3% too low."]}, "run_times": {"this_property": ["r²SCAN single point with band energies, 13 runs (10 atoms, 270 k-points): from 9 s (bands at 137 k-points) to 45 s (bands at 1,862 k-points) on 16 vCPUs (AMD EPYC), summing to 5.4 min.", "BoltzTraP2, band interpolation and Boltzmann transport, 4 runs (10 atoms, 6 bands): from 17 s (137 irreducible k-points) to 54 s (2,577 irreducible k-points) on 4 vCPUs (AMD EPYC), summing to 1.8 min.", "BoltzTraP2, band interpolation and Boltzmann transport (10 atoms, 6 bands, 7,448 irreducible k-points): 2.4 min on 32 vCPUs (AMD EPYC).", "Together these used 2.8 vCPU-hours."]}}